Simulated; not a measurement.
{"formula": "HoVB4", "space_group": "Pbam", "property": "plasma frequency and Fermi velocity", "method": {"name": "r²SCAN", "program": "Our DFT code and BoltzTraP2 26.3.1", "known_error": "In our tests on 28 metals, its plasma frequencies missed the measured ones by 13% in the median and were mostly too high, most of all in the magnets Fe and FeSn, at 1.7 and 2.6 times the measured."}, "notes": ["BoltzTraP2 interpolated the bands from 1008 irreducible k-points. The sums over the Fermi surface are at 300 K, without spin–orbit coupling. The plasma frequency is Drude's, unscreened. All electrons are taken to have one mean free path λ, which isn't calculated. Correlations that make electrons heavier are left out.", "The remaining notes are on the crystal's structure and ground state.", "Ho is calculated as trivalent, with its 4f electrons held in the core, so their moment and levels are left out. Its PAW file is pslibrary's, regenerated with an added f projector that was set by agreement with VASP."], "values": {"plasma_frequency_eV": 1.84, "rms_fermi_velocity_1e5_m_per_s": 2.84, "resistivity_times_mean_free_path_1e-16_ohm_m2": 44.8, "lowest_plasma_frequency_eV": 1.45, "highest_plasma_frequency_eV": 2.26, "resistivity_times_mean_free_path_along_best_axis_1e-16_ohm_m2": 33.4, "resistivity_times_mean_free_path_along_worst_axis_1e-16_ohm_m2": 71.8}, "structure": {"cell": {"a": 5.984, "b": 11.581, "c": 3.42}, "sites": [["Ho", "4g", 0.1241, 0.1515, 0], ["V", "4g", 0.1271, 0.4171, 0], ["B", "4h", 0.0233, 0.6922, 0.5], ["B", "4h", 0.1149, 0.5475, 0.5], ["B", "4h", 0.1357, 0.9676, 0.5], ["B", "4h", 0.2138, 0.8144, 0.5]], "relaxed_in": "r²SCAN", "starting_structure": "a calculated one from the Materials Project"}, "ground_state": {"method": "r²SCAN", "program": "our DFT code", "energy_above_hull_meV_per_atom": 0, "magnetic_order_without_4f_moments": "none"}, "notes_on_the_results": {"notes": ["The plasma frequency is 2.26 eV along c, 1.71 along b and 1.45 along a, with a root mean square of 1.84. On their own k-mesh, these sums have 0.16 states per eV and atom at the Fermi level.", "The resistivity times λ is 33.4 × 10⁻¹⁶ Ω m² along c, 43.3 along b and 71.8 along a, with a harmonic mean of 44.8."]}, "run_times": {"this_property": ["Our DFT code, r²SCAN single point with band energies, 7 runs (24 atoms, 210 k-points): from 12 s (bands at 66 k-points) to 35 s (bands at 1,008 k-points) on 16 vCPUs (AMD EPYC), summing to 2.5 min.", "BoltzTraP2, band interpolation and Boltzmann transport, 4 runs (24 atoms, 6 bands): from 2 s (66 irreducible k-points) to 9 s (1,008 irreducible k-points) on 4 vCPUs (Intel Xeon), summing to 16 s.", "Together these used 41 vCPU-minutes."]}}